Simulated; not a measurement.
{"formula": "Na2CePrS4", "space_group": "P2/m", "property": "relaxed structure and formation energy", "method": {"name": "r²SCAN", "program": "our DFT code", "known_error": "On compounds of trivalent lanthanides with 4f in the core in our tests, it missed measured volumes by 1.5% and five formation enthalpies by 0.1 eV per atom on average. Its competing phases and elements may have used any of our builds. Put on one zero, their energies agreed within 0.13 meV per atom in nine of ten, but about one magnetic run in fifty ended in another state."}, "notes": ["A learned potential took the relaxation's first steps, and DFT finished it. No distortion of lower symmetry was looked for, except any that an order of spins or orbitals brings, so the crystal may be unstable against one.", "The hull is built from a list of measured and predicted phases of these elements, in the same method. Most of those were relaxed by a learned potential and then loosely by DFT, which in a few left the potential's cell as it was.", "A label such as Na1 counts that element's sites, in the structure's order.", "The formation energy is relative to bcc Na, fcc Ce, double hcp Pr and orthorhombic S₈.", "Our list of phases has no other structure of this formula, so none was compared.", "Pr is calculated as trivalent, with its 4f electrons held in the core, so their moment and levels are left out. Its PAW file is pslibrary's, regenerated with an added f projector that was set by agreement with VASP.", "Holding 4f in the core leaves false steps in formation energy from one lanthanide to the next. The energy above the hull mostly cancels these steps. r²SCAN leaves the 4f electron of trivalent Ce at the Fermi level, which can make an insulator a metal. A partly filled 4f shell has several states in r²SCAN, and a calculation can end in one that is up to 0.1 eV per atom above the lowest. A frozen 4f shell overstates the lanthanides' contraction. In our r²SCAN tests against measured cells, insulators' volumes were typically 2% too large with Pr or Nd and 1 to 2% too small with Dy to Tm, against 0.5% too large with Y, La or Lu.", "Beside the open 4f shell of trivalent Ce, Eu or Yb, the gap in r²SCAN usually opens at the 4f levels, and was 4 to 8 times too narrow in our tests on five oxides.", "r²SCAN can choose the wrong magnetic order, or give one to a crystal that really has none.", "The moment on Ce is the spin alone, without the orbital moment, which opposes the spin and is usually larger."], "caution": "Some of these results are doubtful; see the notes after them.", "structure": {"cell": {"a": 7.058, "b": 4.164, "c": 7.211, "beta": 109.9}, "sites": [["Na", "1a", 0, 0, 0], ["Na", "1f", 0, 0.5, 0.5], ["Ce", "1e", 0.5, 0.5, 0], ["Pr", "1g", 0.5, 0, 0.5], ["S", "2m", 0.2643, 0, 0.7554], ["S", "2n", 0.2634, 0.5, 0.2537]], "relaxed_in": "r²SCAN", "before_relaxation": {"source": "a calculated one from the Alexandria database", "space_group": "P2/m", "cell": {"a": 7.092, "b": 4.156, "c": 7.191, "beta": 109.75}, "sites": [["Na", "1a", 0, 0, 0], ["Na", "1f", 0, 0.5, 0.5], ["Ce", "1e", 0.5, 0.5, 0], ["Pr", "1g", 0.5, 0, 0.5], ["S", "2m", 0.267, 0, 0.7581], ["S", "2n", 0.2654, 0.5, 0.2529]]}}, "values": {"formation_energy_eV_per_atom": -2.078, "energy_above_hull_meV_per_atom": 0, "band_gap_eV": 0.73, "gap_is_direct": true, "least_direct_gap_eV": 0.73, "density_g_per_cm3": 3.79, "volume_Å3_per_atom": 24.91, "magnetic_order_without_the_4f_moments_of_Pr": "ferromagnetic", "kind_of_order_is_decided_in_this_method": false, "net_moment_without_the_4f_moments_of_Pr_μB_per_formula_unit": 1.0, "dimensions_of_bonding": 3, "is_polar": false, "nearest_neighbours_Å": {"Ce–S": 2.87, "Pr–S": 2.87, "Na–S": 2.97}, "neighbours": {"Na1": "6 S at 2.97 Å [NaS₆ octahedron]", "Na2": "6 S at 2.98 Å [NaS₆ octahedron]", "Ce": "6 S at 2.87 Å [CeS₆ octahedron, angles 87 to 93°]", "Pr": "6 S at 2.87 Å [PrS₆ octahedron, angles 87 to 93°]", "S1": "2 Ce at 2.87 Å, 1 Pr at 2.87 Å and 3 Na (1 at 2.97 and 2 at 2.98 Å)", "S2": "1 Ce at 2.87 Å, 2 Pr at 2.87 Å and 3 Na (2 at 2.97 and 1 at 2.98 Å)"}, "lowest_mixture_of_other_formulas": [{"formula": "NaCeS2", "space_group": "R-3m", "share_of_atoms": 0.5, "formation_energy_eV_per_atom": -2.094, "structure_is_from": "the Materials Project"}, {"formula": "NaPrS2", "space_group": "R-3m", "share_of_atoms": 0.5, "formation_energy_eV_per_atom": -2.061, "structure_is_from": "the Materials Project"}], "energy_above_that_mixture_meV_per_atom": -1}, "notes_on_the_results": {"notes": ["Through its 6 S, Na1 shares edges with 6 Na, 4 Ce and 2 Pr, and corners with 6 Pr. Through its 6 S, Na2 shares edges with 6 Na, 2 Ce and 4 Pr, and corners with 6 Ce. Through its 6 S, Ce shares edges with 6 Na, 2 Ce and 4 Pr, and corners with 6 Na. Through its 6 S, Pr shares edges with 6 Na, 4 Ce and 2 Pr, and corners with 6 Na.", "The magnetic order is undecided, since the lowest states are too close to rank with confidence.", "The band gap is direct, at the zone-boundary point k = (0.5, 0.5, −0.5). Both edges of the gap belong to the majority spin. The valence bands are as high at the zone-boundary point k = (0, 0.5, 0.5), to within 0.01 eV. Here k is in the reciprocal axes of the conventional cell."]}, "run_times": {"relaxation_and_ground_state": ["The learned potential PET-OMat, first guess at the structure, which DFT may not use (8 atoms): 8 s on 4 vCPUs (AMD EPYC).", "Our DFT code, r²SCAN single point, 6 runs: from 11 s (8 atoms, 54 k-points, light settings) to 38 s (16 atoms, 36 k-points, spin-polarised, light settings) on 4 vCPUs (Intel Xeon), summing to 2.8 min.", "Our DFT code, r²SCAN relaxation (8 atoms, 96 k-points, spin-polarised, 5 steps): 45 s on 16 vCPUs (Intel Xeon).", "Our DFT code, r²SCAN single point, 4 runs (spin-polarised): from 23 s (8 atoms, 224 k-points) to 49 s (8 atoms, 256 k-points) on 16 vCPUs, summing to 2.4 min.", "Our DFT code, r²SCAN single point, 10 runs (spin-polarised, light settings): from 32 s (8 atoms, 54 k-points) to 50 s (8 atoms, 72 k-points) on 4 vCPUs (Intel Xeon), summing to 6.8 min.", "Our DFT code, r²SCAN single point with band energies, 2 runs (8 atoms, 224 k-points, spin-polarised): 55 s (bands at 38 k-points) and 75 s (bands at 210 k-points) on 16 vCPUs (Intel Xeon).", "Together these used 2.0 vCPU-hours."]}}